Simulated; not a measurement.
{"formula": "Rb3LiCu2F9", "space_group": "P-3m1", "property": "effective masses", "method": {"name": "r²SCAN without spin–orbit coupling or phonons, as the bare bands' conductivity masses, averaged over each edge's carriers at 300 K", "program": "The DFT code and BoltzTraP2 26.3.1"}, "notes": ["A carrier's mass is the harmonic mean over directions.", "The distance to the next band is the least at one k-point, among the states within 0.1 eV of the edge.", "The masses are averaged over magnetic domains.", "The moments are held in their order, which a real crystal may have lost at 300 K. Another order, even of nearly the same energy, can halve or double a heavy mass.", "The remaining notes are on the crystal's structure and ground state.", "r²SCAN can choose the wrong magnetic order, or give one to a crystal that really has none."], "caution": "Some of these results are doubtful; see the notes after them.", "structure": {"cell": {"a": 5.735, "c": 7.049}, "sites": [["Rb", "1a", 0, 0, 0], ["Rb", "2d", "1/3", "2/3", 0.3441], ["Li", "1b", 0, 0, 0.5], ["Cu", "2d", "1/3", "2/3", 0.8354], ["F", "3e", 0.5, 0, 0], ["F", "6i", 0.1731, 0.8269, 0.6805]], "relaxed_in": "r²SCAN", "starting_structure": "a calculated one from the Alexandria database"}, "values": {"electron_mass_mₑ": 18, "electron_masses_by_direction_mₑ": {"in the ab plane": 14, "along c": 36}, "electron_density_of_states_mass_mₑ": 11, "effective_density_of_conduction_states_at_300_K_per_cm3": 9e+20, "distance_to_the_next_conduction_band_of_its_spin_eV": 0.0, "hole_mass_mₑ": 15, "hole_masses_by_direction_mₑ": {"in the ab plane": 12, "along c": 34}, "hole_density_of_states_mass_mₑ": 9.0, "effective_density_of_valence_states_at_300_K_per_cm3": 6.7e+20, "distance_to_the_next_valence_band_of_its_spin_eV": 0.9}, "ground_state": {"method": "r²SCAN", "program": "dft", "energy_above_hull_meV_per_atom": 16, "magnetic_order": "antiferromagnetic"}, "notes_on_the_results": {"notes": ["The gap of these bands, 0.59 eV, is well under HSE06's, 1.01, but HSE06 can overstate the gaps of such compounds, so either may be the nearer.", "The real crystal may be a metal, without these band edges.", "The magnetic cell is twice as large as the crystal's primitive cell. That folds the bands, so the next band can be the same one, brought from another wavevector.", "The remaining notes are on the crystal's structure and ground state.", "In its magnetic order, a distortion strains the crystal by up to 0.9% and shifts atoms by up to 0.09 Å, which is averaged out in the structure that is given.", "Without a U, the gap in r²SCAN of a compound with moments on an open d shell can be several times too narrow."], "on_the_method": {"known_error": "We have no test on magnets or on bands as narrow as its electrons' and holes', whose masses depend strongly on the functional, and whose real carriers often hop as small polarons."}}, "run_times": {"this_property": ["r²SCAN single point with band energies, 4 runs (30 atoms, 96 k-points, spin-polarised): from 21 s (bands at 39 k-points) to 93 s (bands at 320 k-points) on 16 vCPUs, summing to 4.1 min.", "BoltzTraP2, band interpolation and Boltzmann transport (30 atoms, 8 bands, 235 irreducible k-points): 3 s on 4 vCPUs (AMD EPYC).", "Together these used 66 vCPU-minutes."]}}